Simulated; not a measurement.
{"material": "P-31m Ta₂N(0001) on Fm-3m Ag(111)", "family": "joints between two conductors", "design": {"substrate": "Ag", "film": "Ta2N", "fit": 1}, "method": "One abrupt interface between two stoichiometric slabs in vacuum, at 0 K, with the film strained to the substrate. Indices are on the axes of each space group's standard setting. Each crystal was relaxed beforehand in r²SCAN+rVV10 in VASP. The learned potential PET-MAD ranked its faces and endings, and with D3 chose the arrangement, and but for magnetic metals and some other magnets set the film's thinning and inner displacements and each slab's far face, which DFT holds as they are. r²SCAN+rVV10 in our DFT code (PAW, 480 eV, dipole correction) relaxed up to 6 Å on each side of the interface, and the same atoms of each slab alone, for up to three pairs of endings. The values are those of the pair with the highest work of separation less the cost of its two cuts, which is the potential's less what the bare slabs gain in DFT.", "check_against_measurements": {"summary": "The works were compared with published values for 30 pairs. The 6 pairs of solid elements, whose values rest on estimated surface energies, were 0.27 J/m² off (root mean square), but the 24 of a metal on a carbide, nitride or boride, mostly measured as liquid drops and then raised by 28% (the median by which the solid metals' calculated surface energies exceed their liquids' measured surface tensions), were 1.3 J/m² too high on average, and their differences hardly beat predicting none (1.15 against 1.26 J/m²). The work functions of 41 faces, nearly all of elements, were 0.31 eV off, and 0.11 eV too low on average. Works between other compounds, and the distance, are unchecked. About a fifth of the library was added after this comparison: most of its magnets, ordered alloys and semimetals, every crystal of over 24 atoms, and those with Pr, Nd or a noble gas.", "properties": {"work of separation": {"bar": "missed, with an error in a change of 1.18 J/m², against a bar of 0.45 and 1.44 for predicting no change", "least_change_taken_as_resolved": "1.45 J/m²"}, "contact potential": {"bar": "missed, with an error in a change of 0.41 eV, against a bar of 0.30 and 0.82 for predicting no change", "least_change_taken_as_resolved": "0.45 eV"}}}, "warnings": ["Nothing tests how far the two crystals would react in time, or whether this interface could be grown. Other faces, endings or oxygen contents can give very different values."], "substrate": {"formula": "Ag", "space_group": "Fm-3m", "lattice_lengths_A": [4.083, 4.083, 4.083], "face": "(111)", "cells_in_the_ending": 1, "outer_planes_before_relaxing": "Ag, Ag at 2.4 Å", "bare_work_function_eV": 4.5}, "film": {"formula": "Ta2N", "space_group": "P-31m", "lattice_lengths_A": [5.279, 5.279, 4.923], "face": "(0001)", "cells_in_the_ending": 1, "outer_planes_before_relaxing": "Ta₃, N at 1.2 Å, Ta₃ at 2.4 Å", "on_the_relaxed_bare_face": "each element's outermost atom lies at a depth of 0.0 Å for Ta and 1.2 Å for N", "note": "The lattice lengths are the unstrained crystal's, and the bare levels the strained film's.", "bare_work_function_eV": 5.0}, "fit": "4 cells of Ta₂N(0001) on 13 of Ag(111), with [11-20] along [3-41], in 93.8 Å² and 173 atoms; the film is strained by −1.4% and −1.4% in the plane and +1.7% along its normal", "values": {"work_of_separation_J_per_m2": 3.24, "shortest_distance_across_A": 2.7, "contact_potential_eV": 0.51}, "standard_errors": {}, "definitions": {"work_of_separation_J_per_m2": "The energy to part the interface into two relaxed slabs, with the film still strained.", "shortest_distance_across_A": "The shortest distance between an atom of the substrate and one of the film.", "contact_potential_eV": "The film's work function less the substrate's, on the bare faces that join."}, "search": ["the learned potential PET-MAD, with D3's dispersion, relaxed 64 placings of 3 pairs of endings, and has a work of separation of 3.59 J/m² for this one", "Ta₂N ends, before relaxing and in one cell of its face, in Ta₃, N at 1.2 Å, Ta₃ at 2.4 Å"], "other_endings": ["in the same DFT with Ta₂N ending in N, Ta₃ at 1.2 Å, N at 2.5 Å (the cut goes through a plane of N₂, and leaves it partly filled, with N), which ranks 0.93 J/m² behind: contact potential +0.38 eV and work of separation 2.06 J/m², with a bare work function of 4.88 eV for Ta₂N and N–Ag nearest across (its joined cell's furthest atom, of N, moved 0.36 Å)"], "bonding": "shortest distance across 2.70 Å (Ta–Ag, the film's atom first); contacts within 1.17 times their covalent radii and 0.7 Å of both atoms' shortest: Ta–Ag 36.2 per nm² at 2.70–3.36 Å", "structure": {"cell_A": [[-2.887, 10.0, 0.0], [-7.217, -7.5, 0.0], [0.0, 0.0, 38.4]], "symbols": "Ag Ag Ag Ag Ag Ag Ag Ag Ag Ag Ag Ag Ag Ag Ag Ag Ag Ag Ag Ag Ag Ag Ag Ag Ag Ag Ag Ag Ag Ag Ag Ag Ag Ag Ag Ag Ag Ag Ag Ag Ag Ag Ag Ag Ag Ag Ag Ag Ag Ag Ag Ag Ag Ag Ag Ag Ag Ag Ag Ag Ag Ag Ag Ag Ag N N Ta Ta Ta N Ta Ta Ta N N Ta Ta Ta N Ta Ta Ta N N Ta Ta Ta N Ta Ta Ta N N Ta Ta Ta N Ta Ta Ta N N Ta Ta Ta N Ta Ta Ta N N Ta Ta Ta N Ta Ta Ta N N Ta Ta Ta N Ta Ta Ta N N Ta Ta Ta N Ta Ta Ta N N Ta Ta Ta N Ta Ta Ta N N Ta Ta Ta N Ta Ta Ta N N Ta Ta Ta N Ta Ta Ta N N Ta Ta Ta N Ta Ta Ta", "substrate_atoms": 65, "positions_from_the_learned_potential_A": [[-5.77, -3.33, 6.55], [-5.77, -5.0, 8.91], [-4.33, -4.17, 11.26], [-5.78, -3.36, 13.57], [-5.99, -5.07, 15.95], [-7.22, -0.83, 6.55], [-7.22, -2.5, 8.91], [-5.77, -1.67, 11.26], [-7.18, -0.8, 13.57], [-7.3, -2.49, 15.77], [-8.66, 1.67, 6.55], [-8.66, -0.0, 8.91], [-7.22, 0.83, 11.26], [-8.65, 1.71, 13.62], [-8.4, 0.13, 15.97], [-4.33, -0.83, 6.55], [-4.33, -2.5, 8.91], [-2.89, -1.67, 11.26], [-4.29, -0.88, 13.62], [-4.4, -2.75, 15.98], [-5.77, 1.67, 6.55], [-5.77, -0.0, 8.91], [-4.33, 0.83, 11.26], [-5.76, 1.65, 13.65], [-5.56, -0.18, 16.02], [-7.22, 4.17, 6.55], [-7.22, 2.5, 8.91], [-5.77, 3.33, 11.26], [-7.22, 4.18, 13.64], [-7.13, 2.56, 15.98], [-2.89, 1.67, 6.55], [-2.89, -0.0, 8.91], [-1.44, 0.83, 11.26], [-2.92, 1.65, 13.62], [-2.82, -0.04, 16.0], [-4.33, 4.17, 6.55], [-4.33, 2.5, 8.91], [-2.89, 3.33, 11.26], [-4.33, 4.17, 13.65], [-4.35, 2.5, 16.02], [-5.77, 6.67, 6.55], [-5.77, 5.0, 8.91], [-4.33, 5.83, 11.26], [-5.75, 6.65, 13.63], [-5.75, 4.97, 16.0], [-7.22, -5.83, 6.55], [-10.1, 2.5, 8.91], [-8.66, 3.33, 11.26], [-7.27, -5.84, 13.6], [-2.89, 9.99, 16.0], [-1.44, 4.17, 6.55], [-1.44, 2.5, 8.91], [-7.22, -4.17, 11.26], [-1.5, 4.17, 13.56], [-1.63, 2.62, 15.97], [-2.89, 6.67, 6.55], [-2.89, 5.0, 8.91], [-8.66, -1.67, 11.26], [-2.85, 6.72, 13.62], [-2.88, 5.24, 16.01], [-1.44, -0.83, 6.55], [-4.33, 7.5, 8.91], [-2.89, 8.33, 11.26], [-1.43, -0.83, 13.61], [-4.33, 7.56, 15.99], [-7.33, 3.73, 31.85], [-6.6, -4.19, 31.85], [-8.28, -3.8, 30.87], [-5.44, -2.93, 30.87], [-6.11, -5.83, 30.87], [-3.72, -3.36, 29.61], [-7.8, -5.44, 28.41], [-7.08, -2.52, 28.41], [-4.92, -4.6, 28.41], [-7.33, 3.73, 27.15], [-6.6, -4.19, 27.15], [-8.29, -3.77, 25.88], [-5.4, -2.94, 25.88], [-6.12, -5.85, 25.88], [-3.72, -3.35, 24.64], [-7.8, -5.44, 23.41], [-7.08, -2.53, 23.42], [-4.92, -4.6, 23.42], [-7.32, 3.74, 22.14], [-6.6, -4.19, 22.14], [-8.29, -3.77, 20.89], [-5.38, -2.93, 20.88], [-6.13, -5.86, 20.88], [-3.7, -3.3, 19.66], [-7.69, -5.4, 18.41], [-6.98, -2.52, 18.43], [-4.85, -4.6, 18.41], [-2.28, 2.48, 31.85], [-4.44, 4.56, 31.85], [-6.12, 4.95, 30.87], [-3.27, 5.82, 30.87], [-3.94, 2.92, 30.87], [-8.77, -2.11, 29.61], [-5.64, 3.31, 28.41], [-4.92, 6.23, 28.41], [-2.75, 4.15, 28.41], [-2.28, 2.48, 27.15], [-4.44, 4.57, 27.15], [-6.12, 4.98, 25.88], [-3.23, 5.81, 25.88], [-3.96, 2.9, 25.88], [-8.77, -2.1, 24.64], [-5.64, 3.31, 23.42], [-4.92, 6.23, 23.42], [-2.75, 4.14, 23.42], [-2.28, 2.48, 22.14], [-4.44, 4.56, 22.14], [-6.12, 5.01, 20.89], [-3.2, 5.79, 20.89], [-3.98, 2.88, 20.89], [-8.76, -2.14, 19.62], [-5.69, 3.37, 18.44], [-4.88, 6.2, 18.42], [-2.74, 3.97, 18.45], [-3.72, 7.48, 31.85], [-2.99, -0.44, 31.85], [-4.67, -0.05, 30.87], [-1.83, 0.82, 30.87], [-2.5, -2.08, 30.87], [-7.33, -7.11, 29.61], [-4.2, -1.69, 28.41], [-3.47, 1.23, 28.41], [-1.31, -0.85, 28.41], [-3.72, 7.48, 27.15], [-3.0, -0.44, 27.15], [-4.68, -0.02, 25.88], [-1.79, 0.81, 25.88], [-2.52, -2.1, 25.88], [-7.33, -7.1, 24.64], [-4.19, -1.69, 23.41], [-3.48, 1.23, 23.42], [-1.31, -0.85, 23.41], [-3.7, 7.48, 22.13], [-3.0, -0.43, 22.13], [-4.7, -0.01, 20.88], [-1.78, 0.81, 20.87], [-2.51, -2.1, 20.89], [-7.33, -7.11, 19.66], [-4.19, -1.54, 18.46], [-3.47, 1.24, 18.44], [-1.35, -0.86, 18.43], [-5.89, -1.27, 31.85], [-8.05, 0.81, 31.85], [-9.72, 1.2, 30.87], [-6.88, 2.07, 30.87], [-7.55, -0.83, 30.87], [-5.16, 1.64, 29.61], [-9.25, -0.44, 28.41], [-8.52, 2.48, 28.41], [-6.36, 0.4, 28.41], [-5.88, -1.27, 27.15], [-8.05, 0.81, 27.15], [-9.73, 1.23, 25.88], [-6.84, 2.06, 25.88], [-7.57, -0.85, 25.88], [-5.16, 1.65, 24.64], [-9.25, -0.44, 23.42], [-8.53, 2.48, 23.42], [-6.36, 0.4, 23.42], [-5.89, -1.27, 22.14], [-8.05, 0.8, 22.14], [-9.72, 1.23, 20.86], [-6.83, 2.06, 20.91], [-7.59, -0.89, 20.89], [-5.19, 1.64, 19.65], [-2.18, 7.03, 18.45], [-8.52, 2.49, 18.39], [-6.57, 0.45, 18.48]], "relaxed_positions_A": [[-5.77, -3.33, 6.55], [-5.77, -5.0, 8.91], [-4.33, -4.17, 11.26], [-5.79, -3.35, 13.58], [-5.96, -5.05, 15.95], [-7.22, -0.83, 6.55], [-7.22, -2.5, 8.91], [-5.77, -1.67, 11.26], [-7.19, -0.79, 13.57], [-7.36, -2.45, 15.82], [-8.66, 1.67, 6.55], [-8.66, -0.0, 8.91], [-7.22, 0.83, 11.26], [-8.65, 1.72, 13.61], [-8.5, 0.16, 15.96], [-4.33, -0.83, 6.55], [-4.33, -2.5, 8.91], [-2.89, -1.67, 11.26], [-4.3, -0.87, 13.61], [-4.46, -2.69, 16.01], [-5.77, 1.67, 6.55], [-5.77, -0.0, 8.91], [-4.33, 0.83, 11.26], [-5.75, 1.67, 13.65], [-5.62, -0.12, 15.99], [-7.22, 4.17, 6.55], [-7.22, 2.5, 8.91], [-5.77, 3.33, 11.26], [-7.22, 4.18, 13.63], [-7.11, 2.53, 15.99], [-2.89, 1.67, 6.55], [-2.89, -0.0, 8.91], [-1.44, 0.83, 11.26], [-2.91, 1.65, 13.63], [-2.87, -0.05, 15.99], [-4.33, 4.17, 6.55], [-4.33, 2.5, 8.91], [-2.89, 3.33, 11.26], [-4.34, 4.18, 13.65], [-4.32, 2.55, 16.05], [-5.77, 6.67, 6.55], [-5.77, 5.0, 8.91], [-4.33, 5.83, 11.26], [-5.76, 6.66, 13.64], [-5.83, 5.0, 16.02], [-7.22, -5.83, 6.55], [-10.1, 2.5, 8.91], [-8.66, 3.33, 11.26], [-7.27, -5.82, 13.6], [-2.93, 10.03, 16.0], [-1.44, 4.17, 6.55], [-1.44, 2.5, 8.91], [-7.22, -4.17, 11.26], [-1.5, 4.17, 13.57], [-1.6, 2.6, 15.98], [-2.89, 6.67, 6.55], [-2.89, 5.0, 8.91], [-8.66, -1.67, 11.26], [-2.86, 6.71, 13.62], [-2.95, 5.22, 16.01], [-1.44, -0.83, 6.55], [-4.33, 7.5, 8.91], [-2.89, 8.33, 11.26], [-1.43, -0.83, 13.6], [-4.35, 7.57, 15.99], [-7.3, 3.73, 31.82], [-6.58, -4.19, 31.82], [-8.25, -3.8, 30.84], [-5.41, -2.93, 30.84], [-6.08, -5.84, 30.84], [-3.69, -3.36, 29.57], [-7.78, -5.44, 28.38], [-7.05, -2.52, 28.38], [-4.89, -4.61, 28.38], [-7.3, 3.73, 27.12], [-6.58, -4.19, 27.12], [-8.26, -3.77, 25.84], [-5.37, -2.94, 25.84], [-6.1, -5.86, 25.84], [-3.69, -3.36, 24.61], [-7.78, -5.44, 23.39], [-7.05, -2.53, 23.4], [-4.9, -4.61, 23.4], [-7.3, 3.74, 22.14], [-6.56, -4.19, 22.13], [-8.26, -3.77, 20.89], [-5.35, -2.94, 20.87], [-6.08, -5.86, 20.87], [-3.66, -3.31, 19.62], [-7.65, -5.38, 18.44], [-6.9, -2.55, 18.48], [-4.83, -4.65, 18.45], [-2.25, 2.48, 31.82], [-4.41, 4.56, 31.82], [-6.09, 4.95, 30.84], [-3.24, 5.82, 30.84], [-3.91, 2.91, 30.84], [-8.75, -2.11, 29.57], [-5.61, 3.31, 28.38], [-4.89, 6.23, 28.38], [-2.73, 4.14, 28.38], [-2.25, 2.48, 27.12], [-4.41, 4.56, 27.12], [-6.1, 4.98, 25.84], [-3.21, 5.81, 25.84], [-3.93, 2.89, 25.84], [-8.74, -2.11, 24.61], [-5.62, 3.32, 23.4], [-4.88, 6.23, 23.4], [-2.73, 4.13, 23.4], [-2.26, 2.47, 22.13], [-4.41, 4.56, 22.14], [-6.08, 5.0, 20.89], [-3.2, 5.79, 20.87], [-3.95, 2.88, 20.88], [-8.72, -2.14, 19.6], [-5.68, 3.39, 18.47], [-4.83, 6.18, 18.42], [-2.72, 3.97, 18.46], [-3.69, 7.48, 31.82], [-2.97, -0.44, 31.82], [-4.65, -0.05, 30.84], [-1.8, 0.82, 30.84], [-2.47, -2.09, 30.84], [-7.3, -7.11, 29.57], [-4.17, -1.69, 28.38], [-3.45, 1.23, 28.38], [-1.28, -0.86, 28.38], [-3.69, 7.48, 27.12], [-2.97, -0.44, 27.12], [-4.65, -0.02, 25.84], [-1.76, 0.81, 25.84], [-2.49, -2.11, 25.84], [-7.3, -7.11, 24.61], [-4.17, -1.68, 23.39], [-3.44, 1.22, 23.4], [-1.28, -0.86, 23.39], [-3.68, 7.47, 22.12], [-2.97, -0.43, 22.12], [-4.67, -0.01, 20.88], [-1.77, 0.82, 20.86], [-2.47, -2.1, 20.87], [-7.3, -7.11, 19.65], [-4.15, -1.52, 18.47], [-3.41, 1.24, 18.46], [-1.36, -0.86, 18.45], [-5.86, -1.27, 31.82], [-8.02, 0.81, 31.82], [-9.7, 1.2, 30.84], [-6.85, 2.07, 30.84], [-7.52, -0.84, 30.84], [-5.14, 1.64, 29.57], [-9.22, -0.44, 28.38], [-8.5, 2.48, 28.38], [-6.34, 0.39, 28.38], [-5.86, -1.27, 27.12], [-8.02, 0.81, 27.12], [-9.7, 1.23, 25.84], [-6.81, 2.06, 25.84], [-7.54, -0.86, 25.84], [-5.13, 1.64, 24.61], [-9.22, -0.44, 23.4], [-8.5, 2.47, 23.4], [-6.34, 0.38, 23.4], [-5.86, -1.28, 22.14], [-8.02, 0.8, 22.14], [-9.69, 1.22, 20.86], [-6.82, 2.06, 20.9], [-7.55, -0.88, 20.88], [-5.16, 1.63, 19.62], [-2.16, 7.05, 18.48], [-8.5, 2.47, 18.38], [-6.55, 0.42, 18.51]], "largest_force_eV_per_A": 0.077}, "run_times": ["structure search with the learned potential PET-MAD and D3 (173 atoms): 318 s on 16 vCPUs (AMD EPYC).", "r²SCAN+rVV10 relaxation of a slab in our DFT code, 5 runs (65 to 173 atoms): 68 to 732 s each on 16 vCPUs (AMD EPYC, Intel Xeon).", "r²SCAN+rVV10 single point of a slab in our DFT code, 2 runs (173 atoms): 300 to 363 s each on 60 vCPUs (AMD EPYC).", "r²SCAN+rVV10 single point of a slab in our DFT code, 3 runs (65 to 108 atoms): 93 to 366 s each on 16 vCPUs (Intel Xeon)."]}